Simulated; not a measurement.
{"formula": "PdInGa", "space_group": "Pnma", "property": "electric field gradients and quadrupole couplings", "method": {"name": "r²SCAN", "program": "our DFT code", "known_error": "In our tests on 74 crystals, 83 quadrupole couplings of various elements lay typically 10% from the measured ones, and within 25% four times in five, though small ones can be far off."}, "notes": ["The gradients are for atoms at rest. Vzz is the tensor's principal value of largest size. A coupling is the size of eQVzz/h, for the isotope's tabulated quadrupole moment Q (Stone, IAEA, INDC(NDS)-0833, 2021).", "Spin–orbit coupling is left out, which can move the gradients at and beside In. In our tests it moved some heavy elements' by next to nothing, and Bi's in Bi₂Se₃ by over half.", "The gradient at Pd is what is left of large parts that cancel. In our repeats of gradients over 0.3 × 10²¹ V/m² that passed our other checks, our DFT code's and VASP's sizes differed by over a quarter at 3 of 36 sites of Pd and 12 of 55 of Pt."], "caution": "Some of these results are doubtful; see the notes after them.", "structure": {"cell": {"a": 6.455, "b": 3.895, "c": 8.509}, "sites": [["Pd", "4c", 0.2341, 0.25, 0.1538], ["In", "4c", 0.4497, 0.25, 0.8446], ["Ga", "4c", 0.3584, 0.25, 0.4541]], "relaxed_in": "r²SCAN", "starting_structure": "a calculated one from the Alexandria database"}, "values": {"sites": {"Pd": {"Vzz_1e21_V_per_m2": -4.69, "asymmetry": 0.55, "isotope": "105Pd", "quadrupole_coupling_size_MHz": 74.9, "highest_NQR_line_MHz": 21.3}, "In": {"Vzz_1e21_V_per_m2": 4.43, "asymmetry": 0.72, "isotope": "115In", "quadrupole_coupling_size_MHz": 82.7, "highest_NQR_line_MHz": 13.2}, "Ga": {"Vzz_1e21_V_per_m2": -2.02, "asymmetry": 0.29, "Vzz_axis": "at 58° to its shortest bond (to Pd)", "isotope": "69Ga", "quadrupole_coupling_size_MHz": 8.35, "highest_NQR_line_MHz": 4.23}}}, "ground_state": {"method": "r²SCAN", "program": "our DFT code", "energy_above_hull_meV_per_atom": 49, "magnetic_order": "none"}, "notes_on_the_results": {"notes": ["By Löwdin's projections, Ga's p orbital along the axis of Vzz holds 0.76 electrons, and the two across it 0.68 each on average. These counts move charge from anions to cations, so they compare only between sites with like neighbours, and to about 0.03 electron. In our tests an imbalance of under 0.2 electron followed the gradient poorly.", "At Pd and In, a coarser mesh of k-points may change the gradient by up to a quarter, or by 0.04 × 10²¹ V/m² where it is small."]}, "run_times": {"this_property": ["Our DFT code, r²SCAN single point with electric field gradients, 2 runs (12 atoms): 14 s (840 k-points) and 14 s (432 k-points) on 16 vCPUs.", "Our DFT code, r²SCAN single point (12 atoms, 432 k-points): 14 s on 16 vCPUs (AMD EPYC).", "Together these used 11 vCPU-minutes."]}}